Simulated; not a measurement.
{"formula": "FeCuP", "space_group": "P4/nmm", "property": "plasma frequency and Fermi velocity", "method": {"name": "r²SCAN", "program": "The DFT code and BoltzTraP2 26.3.1", "known_error": "In our tests on 28 metals, its plasma frequencies missed the measured ones by 13% in the median and were mostly too high, most of all in the magnets Fe and FeSn, at 1.7 and 2.6 times the measured."}, "notes": ["BoltzTraP2 interpolated the bands from 1620 irreducible k-points. The sums over the Fermi surface are at 300 K, without spin–orbit coupling. The plasma frequency is Drude's, unscreened. All electrons are taken to have one mean free path λ, which isn't calculated. Correlations that make electrons heavier are left out.", "These are the figures of the magnetic order that is given, and can change much with that order.", "The remaining notes are on the crystal's structure and ground state.", "r²SCAN puts the magnetic metals Cr, Fe and Co too low in energy beside many of their compounds, so one that has been made can seem unstable, most of all where that element is among its competing phases.", "In square sheets of Fe in tetrahedra, r²SCAN gives moments that are too large, and often a gap. Real crystals with such sheets are mostly metals, with smaller moments or, as in FeSe and LiFeAs, no magnetic order.", "r²SCAN can give a metal moments that are too large, or that the real one lacks, and can choose the wrong order."], "caution": "The crystal's structure or ground state is in some doubt; see the notes after the results.", "values": {"plasma_frequency_eV": 1.9, "rms_fermi_velocity_1e5_m_per_s": 2.86, "resistivity_times_mean_free_path_1e-16_ohm_m2": 43.2, "lowest_plasma_frequency_eV": 1.26, "highest_plasma_frequency_eV": 2.14, "resistivity_times_mean_free_path_along_best_axis_1e-16_ohm_m2": 34.7, "resistivity_times_mean_free_path_along_worst_axis_1e-16_ohm_m2": 84.1}, "structure": {"origin_choice": 2, "cell": {"a": 3.607, "c": 5.548}, "sites": [["Fe", "2a", 0.75, 0.25, 0], ["Cu", "2c", 0.25, 0.25, 0.3516], ["P", "2c", 0.25, 0.25, 0.7591]], "relaxed_in": "r²SCAN", "starting_structure": "a guess, made by putting other elements into a known structure and scaling its cell"}, "ground_state": {"method": "r²SCAN", "program": "dft", "energy_above_hull_meV_per_atom": 114, "magnetic_order": "antiferromagnetic"}, "notes_on_the_results": {"notes": ["The plasma frequency is 2.14 eV in the ab plane and 1.26 along c, with a root mean square of 1.90. On their own k-mesh, these sums have 0.20 states per eV and atom at the Fermi level.", "The resistivity times λ is 34.7 × 10⁻¹⁶ Ω m² in the ab plane and 84.1 along c, with a harmonic mean of 43.2.", "The remaining notes are on the crystal's structure and ground state.", "In its magnetic order, a distortion strains the crystal by up to 1.3%, which is averaged out in the structure that is given."]}, "run_times": {"this_property": ["r²SCAN single point with band energies, 10 runs (12 atoms, 588 k-points, spin-polarised): from 27 s (bands at 320 k-points) to 1.8 min (bands at 540 k-points) on 16 vCPUs, summing to 8.9 min.", "BoltzTraP2, band interpolation and Boltzmann transport, 4 runs (12 atoms): from 4 s (10 bands, 100 irreducible k-points) to 15 s (12 bands, 1,620 irreducible k-points) on 4 vCPUs (Intel Xeon), summing to 31 s.", "Together these used 2.4 vCPU-hours."]}}